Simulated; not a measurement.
{"formula": "SnSi2S6", "space_group": "C2/c", "property": "phonon spectrum", "method": {"name": "harmonic phonons by finite displacements in r²SCAN", "program": "The DFT code for the forces and phonopy 4.13 for the interpolation, with our own scripts for the force constants and sums", "known_error": "In our tests of r²SCAN on insulators without moments, the highest optical frequency at Γ, without any longitudinal shift, was typically 1.3% from the measured one (91 crystals) and the entropy at 298 K 1.2% (62), with nine in ten within about 6 and 4%, but one soft polar mode was 30% too low."}, "notes": ["The force constants are from frozen waves at 6 distinct wavevectors, on a superlattice that is at least 11 Å across.", "The LO–TO splitting is from Born charges and ε∞ found by perturbation theory with r²SCAN.", "The optical frequencies at Γ are without the shift of the longitudinal modes.", "The sums over the modes are given whether or not the crystal survives to each temperature, and leave out anharmonicity and thermal expansion.", "An instability between the calculated wavevectors could be missed, as could a weak one to a uniform strain.", "The Debye temperature is that of a Debye spectrum with the same mean frequency, and can lie far from the usual one, which rests on the sound waves.", "The dispersion's lines are in the reciprocal axes of the conventional cell, and run from Γ up to the wave that doubles the primitive cell. A point with * is interpolated, which is least sure for the lowest branches, and can make a real mode imaginary. At ζ = 0 the longitudinal modes have their shift for that direction.", "Wavevectors q are in the reciprocal axes of the conventional cell.", "The values leave out spin–orbit coupling.", "The remaining notes are on the crystal's structure and ground state.", "The gap in r²SCAN is typically 20 to 30% too narrow, by our tests."], "structure": {"cell": {"a": 12.803, "b": 12.849, "c": 5.873, "beta": 116.48}, "sites": [["Sn", "4e", 0, 0.2083, 0.25], ["Si", "8f", 0.2139, 0.4216, 0.3216], ["S", "8f", 0.1083, 0.0889, 0.6005], ["S", "8f", 0.1281, 0.2883, 0.1004], ["S", "8f", 0.1582, 0.4342, 0.6126]], "relaxed_in": "r²SCAN", "starting_structure": "a calculated one from the Alexandria database"}, "values": {"has_imaginary_modes": false, "highest_frequency_cm-1": 587, "optical_frequencies_at_gamma_cm-1": [46, 58, 72, 77, 79, 86, 88, 95, 100, 101, 106, 107, 108, 137, 139, 146, 150, 155, 158, 185, 200, 200, 202, 217, 220, 241, 245, 301, 315, 318, 331, 333, 340, 344, 361, 378, 392, 409, 409, 458, 461, 486, 487, 498, 501, 508, 513, 544, 556, 567, 572], "highest_longitudinal_frequency_at_gamma_cm-1": 587, "frequencies_at_zone_boundary_cm-1": {"q = (1/2, 1/2, 0)": [36, 37, 43, 44, 75, 76, 76, 80, 86, 86, 93, 94, 101, 105, 106, 117, 132, 137, 138, 151, 152, 161, 188, 198, 204, 205, 218, 221, 240, 242, 302, 308, 323, 326, 335, 342, 348, 363, 381, 392, 409, 413, 461, 461, 483, 488, 503, 505, 514, 537, 548, 559, 570, 577], "q = (1/2, 1/2, 1/2)": [45, 56, 57, 65, 67, 71, 80, 81, 86, 88, 99, 103, 106, 113, 129, 134, 136, 144, 147, 150, 156, 160, 177, 186, 189, 190, 217, 223, 226, 227, 314, 318, 323, 323, 327, 332, 351, 352, 395, 397, 397, 405, 479, 481, 484, 487, 500, 503, 516, 519, 558, 562, 571, 575], "q = (1, 0, 1/2)": [51, 51, 61, 61, 67, 67, 78, 78, 90, 90, 102, 102, 106, 106, 129, 129, 142, 142, 149, 149, 161, 161, 181, 181, 187, 187, 222, 222, 227, 227, 313, 313, 324, 324, 330, 330, 354, 354, 392, 392, 403, 403, 477, 477, 484, 484, 507, 507, 522, 522, 559, 559, 570, 570], "q = (0, 0, 1/2)": [52, 52, 56, 56, 72, 72, 82, 82, 90, 90, 102, 102, 109, 109, 130, 130, 139, 139, 153, 153, 156, 156, 181, 181, 191, 191, 219, 219, 225, 225, 317, 317, 326, 326, 327, 327, 352, 352, 394, 394, 403, 403, 481, 481, 491, 491, 502, 502, 508, 508, 564, 564, 575, 575], "q = (1, 0, 0)": [53, 58, 61, 64, 65, 69, 75, 77, 78, 86, 92, 100, 102, 106, 108, 117, 129, 137, 138, 143, 150, 160, 191, 198, 203, 206, 222, 222, 237, 239, 304, 307, 318, 328, 333, 334, 350, 368, 388, 388, 412, 415, 460, 464, 479, 484, 497, 510, 533, 539, 549, 551, 558, 581]}, "dispersion_cm-1": {"(ζ, 0, 0)": {"ζ = 0": [0, 0, 0, 46, 58, 72, 77, 79, 87, 88, 95, 100, 106, 107, 108, 108, 137, 139, 150, 154, 155, 158, 185, 200, 201, 202, 218, 220, 241, 245, 301, 316, 319, 331, 333, 344, 347, 361, 378, 393, 409, 409, 461, 463, 486, 487, 498, 508, 513, 527, 544, 567, 572, 580], "ζ = 1/2*": [27, 47, 57, 59, 62, 63, 71, 81, 84, 86, 91, 97, 100, 105, 110, 120, 133, 137, 138, 147, 155, 163, 188, 199, 201, 205, 218, 222, 239, 242, 301, 312, 321, 328, 332, 342, 349, 365, 380, 393, 408, 414, 460, 463, 482, 487, 501, 504, 523, 530, 548, 563, 564, 581], "ζ = 1": [53, 58, 61, 64, 65, 69, 75, 77, 78, 86, 92, 100, 102, 106, 108, 117, 129, 137, 138, 143, 150, 160, 191, 198, 203, 206, 222, 222, 237, 239, 304, 307, 318, 328, 333, 334, 350, 368, 388, 388, 412, 415, 460, 464, 479, 484, 497, 510, 533, 539, 549, 551, 558, 581]}, "(0, ζ, 0)": {"ζ = 0": [0, 0, 0, 46, 58, 72, 79, 81, 86, 88, 95, 100, 101, 106, 108, 112, 137, 142, 146, 150, 155, 160, 192, 200, 200, 202, 217, 220, 241, 246, 301, 315, 320, 331, 333, 340, 347, 361, 378, 392, 409, 413, 458, 461, 487, 495, 498, 501, 508, 544, 552, 556, 569, 572], "ζ = 1/2*": [32, 43, 48, 58, 60, 72, 72, 81, 82, 86, 92, 96, 99, 108, 113, 115, 133, 141, 141, 147, 151, 161, 190, 198, 203, 204, 219, 221, 240, 242, 303, 309, 319, 329, 333, 340, 347, 363, 384, 391, 413, 413, 459, 462, 484, 486, 500, 508, 515, 544, 550, 556, 561, 579], "ζ = 1": [53, 58, 61, 64, 65, 69, 75, 77, 78, 86, 92, 100, 102, 106, 108, 117, 129, 137, 138, 143, 150, 160, 191, 198, 203, 206, 222, 222, 237, 239, 304, 307, 318, 328, 333, 334, 350, 368, 388, 388, 412, 415, 460, 464, 479, 484, 497, 510, 533, 539, 549, 551, 558, 581]}, "(0, 0, ζ)": {"ζ = 0": [0, 0, 0, 46, 58, 72, 77, 79, 88, 89, 95, 100, 104, 106, 107, 108, 137, 139, 150, 151, 155, 158, 185, 200, 201, 202, 217, 220, 241, 245, 301, 319, 319, 331, 333, 341, 344, 361, 378, 396, 409, 409, 461, 486, 487, 492, 498, 508, 511, 513, 544, 558, 567, 572], "ζ = 1/4*": [35, 44, 52, 56, 57, 66, 81, 84, 88, 90, 101, 103, 104, 108, 116, 116, 134, 140, 145, 149, 158, 160, 185, 189, 192, 202, 221, 222, 232, 235, 305, 320, 322, 329, 331, 337, 345, 357, 384, 397, 402, 408, 469, 485, 490, 494, 497, 505, 508, 513, 555, 560, 570, 575], "ζ = 1/2": [52, 52, 56, 56, 72, 72, 82, 82, 90, 90, 102, 102, 109, 109, 130, 130, 139, 139, 153, 153, 156, 156, 181, 181, 191, 191, 219, 219, 225, 225, 317, 317, 326, 326, 327, 327, 352, 352, 394, 394, 403, 403, 481, 481, 491, 491, 502, 502, 508, 508, 564, 564, 575, 575]}}, "density_of_states": {"bin_width_cm-1": 40, "percent_of_modes": [1, 12, 15, 11, 7, 8, 1, 4, 10, 5, 3, 3, 10, 4, 5]}, "mean_frequency_cm-1": 266, "mean_frequency_by_element_cm-1": {"Sn": 138, "Si": 385, "S": 247}, "debye_temperature_of_the_mean_frequency_K": 509, "widest_gap_cm-1": 55, "branch_groups": [{"branches": 22, "range_cm-1": [0, 163], "kinetic_energy_percent": {"S": 70, "Sn": 21}}, {"branches": 4, "range_cm-1": [177, 206], "kinetic_energy_percent": {"S": 72, "Si": 25}}, {"branches": 4, "range_cm-1": [217, 246], "kinetic_energy_percent": {"S": 62, "Si": 33}}, {"branches": 8, "range_cm-1": [301, 368], "kinetic_energy_percent": {"S": 86, "Sn": 11}}, {"branches": 4, "range_cm-1": [378, 415], "kinetic_energy_percent": {"S": 93}}, {"branches": 12, "range_cm-1": [458, 587], "kinetic_energy_percent": {"Si": 60, "S": 40}}], "zero_point_energy_meV_per_atom": 49.4, "vibrational_free_energy_meV_per_atom": {"50 K": 49, "100 K": 46, "200 K": 31, "298 K": 7, "600 K": -106, "1000 K": -312}, "vibrational_entropy_J_per_K_mol_atoms": {"50 K": 3.3, "100 K": 9.2, "200 K": 19.4, "298 K": 27.2, "600 K": 43.1, "1000 K": 55.5}, "isochoric_heat_capacity_J_per_K_mol_atoms": {"50 K": 5.8, "100 K": 11.4, "200 K": 18.0, "298 K": 21.1, "600 K": 23.8, "1000 K": 24.5}, "isochoric_specific_heat_at_298_K_J_per_g_K": 0.517, "mean_on_site_force_constant_N_per_m": {"Sn": 217, "Si": 297, "S": 158}, "rms_displacement_along_one_axis_at_298_K_Å": {"Sn": 0.11, "Si": 0.1, "S": 0.127}, "rms_displacement_along_one_axis_at_0_K_Å": {"Sn": 0.041, "Si": 0.05, "S": 0.059}, "rms_displacement_by_axis_at_298_K_Å": {"Sn": {"a": 0.1, "b": 0.111, "c": 0.12}, "Si": {"a": 0.101, "b": 0.1, "c": 0.1}, "S": {"a": 0.121, "b": 0.127, "c": 0.12}}}, "ground_state": {"method": "r²SCAN", "program": "dft", "energy_above_hull_meV_per_atom": 71, "magnetic_order": "none"}, "notes_on_the_results": {"notes": ["The zone's boundary is listed only where a wave doubles the cell. The softest mode there has 53% of its kinetic energy on S, 36% on Sn and 10% on Si. S moves furthest."]}, "run_times": {"this_property": ["r²SCAN single point, 125 runs: from 7 s (18 atoms, 64 k-points) to 68 s (36 atoms, 32 k-points) on 16 vCPUs, summing to 54 min.", "r²SCAN DFPT permittivity and Born charges with their ground state (18 atoms, 45 k-points, further k-points of its own for the field's response): 30 s on 16 vCPUs (Intel Xeon).", "phonopy, phonon spectrum and thermal properties from given force constants (18 atoms): 9 s on 4 vCPUs (Intel Xeon).", "phonopy, phonon density of states from given force constants (18 atoms): 3 s on 4 vCPUs (Intel Xeon).", "phonopy, phonon dispersion from given force constants (18 atoms): 2 s on 4 vCPUs (Intel Xeon).", "Together these used 15 vCPU-hours."]}}